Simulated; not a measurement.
{"formula": "Y8SiTe4Se3", "space_group": "R-3m", "property": "surface energy and work function", "of": {"face": "(1 0 -1 1)", "terminations": ["half a plane of Y, with 2 Y at 0.12 Å, SiTe2Se at 1.72 Å, 2 Y at 3.31 Å, 2 Y at 3.47 Å and Te2Se2 at 5.14 Å beneath it as cut", "half a plane of Y, with Te2Se2 at 1.64 Å, 2 Y at 3.30 Å and 2 Y at 3.46 Å beneath it as cut"]}, "method": {"name": "r²SCAN+rVV10 on a slab", "program": "dft", "known_error": "In our r²SCAN tests, work functions were 0.2 eV too low on average and up to 0.7 (37 faces of 16 crystals), and five elements' mean surface energies within 21% of measurement; compounds' are untested."}, "notes": ["The surface stress is rough: in our test on one face of a metal, it went from 0.8 to 1.9 N/m with the mesh and the thickness.", "The cut leaves half of one plane on each side, and a face that ends in a whole plane can have very different values.", "The cut breaks 11.3 Y–Te (3.10 to 3.19 Å) and 8.1 Y–Se (2.85 to 2.88 Å) bonds per nm², for the two new faces together.", "The slab's two sides differ, so its energy and stress are their means, and any pair of numbers is in the order of the terminations.", "The slab is bare and stoichiometric. A learned potential (PET-OMat) chose its cut and starting positions, from which r²SCAN+rVV10 relaxed it, with its middle held. A reconstruction may have been missed, and no other thickness was tried.", "The values leave out spin–orbit coupling."], "values": {"mean_surface_energy_J_per_m2": 1.26, "work_function_eV": [3.43, 2.66], "mean_tensile_surface_stress_averaged_over_directions_N_per_m": 0.6, "outer_atoms_move_out_from_slab_middle_A": [{"Y": -0.16}, {"Y": -0.57}]}, "structure": {"cell": {"a": 8.347, "c": 21.091}, "sites": [["Y", "6c", 0, 0, 0.2608], ["Y", "18h", 0.1615, 0.8385, 0.0719], ["Si", "3a", 0, 0, 0], ["Te", "3b", 0, 0, 0.5], ["Te", "9d", 0.5, 0, 0.5], ["Se", "9e", 0.5, 0, 0]], "relaxed_in": "r²SCAN+rVV10", "starting_structure": "a calculated one from the Alexandria database", "slab": {"atoms": 32, "thickness_A": 13.7, "surface_cell": {"a": 8.35, "b": 8.52, "gamma": 119.3}}}, "ground_state": {"method": "r²SCAN+rVV10", "program": "dft", "energy_above_hull_meV_per_atom": 12, "magnetic_order": "none"}, "notes_on_the_results": {"notes": ["Another cut of this face gives 1.14 J/m², as the mean of its two sides."]}, "run_times": {"this_property": ["The learned potential PET-OMat, first guess at the structure, which DFT may not use (16 atoms): 8 s on 4 vCPUs (AMD EPYC).", "The learned potential PET-OMat, screening and relaxations of candidate slabs, 3 runs (at most 112 atoms): from 38 s (1 face) to 3.9 min (13 faces) on 16 vCPUs (AMD EPYC), summing to 5.3 min.", "r²SCAN+rVV10 relaxation in a fixed cell, 5 runs (32 atoms, 25 k-points, cell with vacuum): from 49 s (4 steps) to 3.0 min (6 steps) on 16 vCPUs (Intel Xeon), summing to 7.9 min.", "r²SCAN+rVV10 single point, 8 runs: from 41 s (16 atoms, 490 k-points) to 1.9 min (16 atoms, 539 k-points) on 16 vCPUs (Intel Xeon), summing to 11 min.", "Together these used 6.4 vCPU-hours.", "These runs were for 5 cuts of its faces together."]}}